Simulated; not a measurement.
{"formula": "C14H14Cl2N2O4Zn", "space_group": "C2/c", "property": "relaxed structure and formation energy", "method": {"name": "r²SCAN+rVV10", "program": "dft", "known_error": "On molecular and organic crystals with hydrogen in our tests, none with a Hubbard U, it put 14 formation energies 0.1 eV per atom below their measured enthalpies, and made volumes 5% too small, on average. Its competing phases and elements may have used any of our builds. Put on one zero, their energies agreed within 0.13 meV per atom in nine of ten, but about one magnetic run in fifty ended in another state."}, "notes": ["The hull is built from a list of measured and predicted phases of these elements, in the same method. Most of those were relaxed by a learned potential and then loosely by DFT, which in a few left the potential's cell as it was.", "The formation energy leaves out zero-point energy, which matters with so much hydrogen, and in our tests those of compounds rich in N–H bonds lay 0.06 to 0.19 eV per atom below their measured enthalpies.", "The cohesive energy is relative to free atoms, and not to free molecules.", "An organic compound can lie far above the hull and still keep, since its bonds change only over high barriers.", "The groups are judged by their atoms' distances, and leave out bonds to metals.", "A label such as H1 counts that element's sites, in the structure's order.", "The formation energy is relative to N₂ molecules, H₂ molecules, hcp Zn, graphite, O₂ molecules and Cl₂ molecules.", "Our list of phases has no other structure of this formula, so none was compared.", "In a crystal of molecules, the gap in r²SCAN+rVV10 was typically 35 to 45% narrower than by G₀W₀ in our tests."], "values": {"formation_energy_eV_per_atom": -0.418, "energy_above_hull_meV_per_atom": 160, "cohesive_energy_eV_per_atom": 4.9, "band_gap_eV": 3.31, "gap_is_direct": false, "least_direct_gap_eV": 3.86, "density_g_per_cm3": 1.71, "volume_Å3_per_atom": 10.78, "magnetic_order": "none", "covalent_groups_of_non_metals_per_formula_unit": {"C7H7NO2": 2}, "dimensions_of_bonding": 0, "is_polar": false, "nearest_neighbours_Å": {"H–O": 1.02, "N–H": 1.02, "H–C": 1.08, "C–O": 1.24, "C–C": 1.38, "N–Zn": 2.04, "Zn–Cl": 2.25}, "neighbours": {"N": "2 H at 1.02 Å (108° apart), 1 C at 1.43 Å and 1 Zn at 2.04 Å (C–N–Zn 111°)", "H1 and H2": "1 N at 1.02 Å, facing 1 Cl at 2.38 to 2.40 Å (N–H···Cl 150 to 160°)", "H3, H4, H5 and H6": "1 C at 1.08 Å", "H7": "1 O at 1.02 Å, facing 1 O at 1.54 Å (O–H···O 177°)", "Zn": "2 N at 2.04 Å (115° apart) and 2 Cl at 2.25 Å [ZnN₂Cl₂ tetrahedron, angles 107 to 115°]", "C1": "2 C at 1.39 Å and 1 N at 1.43 Å", "C2, C3, C4 and C5": "1 H at 1.08 Å and 2 C at 1.38 to 1.40 Å (C–C–C 119 to 120°)", "C6": "3 C (2 at 1.40 and 1 at 1.47 Å)", "C7": "2 O at 1.24 and 1.31 Å (124° apart) and 1 C at 1.47 Å", "O1": "1 C at 1.24 Å", "O2": "1 H at 1.02 Å and 1 C at 1.31 Å", "Cl": "1 Zn at 2.25 Å"}, "lowest_mixture_of_other_formulas": [{"formula": "C", "share_of_atoms": 0.378}, {"formula": "NH4Cl", "space_group": "P-43m", "share_of_atoms": 0.324, "formation_energy_eV_per_atom": -0.706, "structure_is_from": "the Materials Project"}, {"formula": "H2O", "space_group": "R-3", "share_of_atoms": 0.243, "formation_energy_eV_per_atom": -1.067, "structure_is_from": "the Materials Project"}, {"formula": "ZnO", "space_group": "P6_3mc", "share_of_atoms": 0.054, "formation_energy_eV_per_atom": -1.665, "structure_is_from": "the Materials Project"}], "energy_above_that_mixture_meV_per_atom": 160}, "structure": {"cell": {"a": 30.476, "b": 4.667, "c": 11.316, "beta": 97.67}, "sites": [["N", "8f", 0.0492, 0.1904, 0.3452], ["H", "8f", 0.0376, 0.2618, 0.4209], ["H", "8f", 0.0546, 0.3652, 0.2947], ["H", "8f", 0.0633, 0.1831, 0.0213], ["H", "8f", 0.1204, 0.1878, 0.2306], ["H", "8f", 0.1301, 0.4921, 0.0688], ["H", "8f", 0.1867, 0.1201, 0.7781], ["H", "8f", 0.2426, 0.1239, 0.5823], ["Zn", "4e", 0, 0.9567, 0.25], ["C", "8f", 0.0884, 0.0227, 0.3745], ["C", "8f", 0.0906, 0.1687, 0.9695], ["C", "8f", 0.1228, 0.04, 0.3051], ["C", "8f", 0.1278, 0.3391, 0.9962], ["C", "8f", 0.1599, 0.1317, 0.8318], ["C", "8f", 0.1626, 0.3207, 0.9282], ["C", "8f", 0.2014, 0.4931, 0.4604], ["O", "8f", 0.2036, 0.3291, 0.5466], ["O", "8f", 0.2324, 0.5156, 0.3907], ["Cl", "8f", 0.0323, 0.3286, 0.6269]], "relaxed_in": "r²SCAN+rVV10", "before_relaxation": {"source": "a measured one from the Crystallography Open Database", "space_group": "C2/c", "cell": {"a": 30.646, "b": 4.725, "c": 11.616, "beta": 97.09}, "sites": [["N", "8f", 0.0493, 0.1758, 0.3413], ["H", "8f", 0.0398, 0.2431, 0.4064], ["H", "8f", 0.0557, 0.3247, 0.2981], ["H", "8f", 0.0674, 0.1758, 0.0117], ["H", "8f", 0.1203, 0.1328, 0.2391], ["H", "8f", 0.1288, 0.4565, 0.0591], ["H", "8f", 0.1814, 0.1521, 0.7853], ["H", "8f", 0.2476, 0.0979, 0.5941], ["Zn", "4e", 0, 0.9418, 0.25], ["C", "8f", 0.0884, 0.0093, 0.372], ["C", "8f", 0.0905, 0.1691, 0.967], ["C", "8f", 0.1221, 0.015, 0.3037], ["C", "8f", 0.1272, 0.3376, 0.9949], ["C", "8f", 0.1587, 0.1553, 0.8315], ["C", "8f", 0.1616, 0.3302, 0.9279], ["C", "8f", 0.2007, 0.486, 0.4599], ["O", "8f", 0.2021, 0.3366, 0.5492], ["O", "8f", 0.2302, 0.4916, 0.3932], ["Cl", "8f", 0.0316, 0.3341, 0.6266]]}}, "measured": ["Measured at an unlisted temperature: a = 30.646 Å, b = 4.725 Å, c = 11.616 Å and β = 97.09° (Rademeyer et al., Acta Crystallographica E, 2010; COD 2228236). The relaxed volume is 4.4% smaller. In the measured cell, the relaxed fractional coordinates put every atom but H within 0.14 Å of its measured place, and every H within 0.28 Å. A measured place of H is often rough, above all where it was found with X-rays, which hardly see H and put it too near the atom that it is bonded to."], "notes_on_the_results": {"notes": ["DFT reaches this structure both by itself and after a learned potential has taken the relaxation's first steps. No distortion of lower symmetry was looked for, except any that an order of spins or orbitals brings, so the crystal may be unstable against one.", "The strongest bonds, judged by their lengths, form separate ZnC₁₄O₄N₂H₁₄Cl₂ groups, and the shortest contact between those is H–O at 1.54 Å. Between atoms other than H it is O–O at 2.56 Å.", "No moments survive from a start with parallel spins.", "The band gap is indirect, from the zone-boundary point k = (0.5, 0.5, 0) to Γ. The least direct gap lies at Γ. Here k is in the reciprocal axes of the conventional cell."]}, "run_times": {"relaxation_and_ground_state": ["The learned potential PET-MAD, first guess at the structure, which DFT may not use (74 atoms): 40 s on 4 vCPUs (AMD EPYC).", "r²SCAN+rVV10 single point, 2 runs (74 atoms, 15 k-points, spin-polarised): 14 to 18 s each on 16 vCPUs.", "r²SCAN+rVV10 relaxation, 3 runs (74 atoms): from 17 s (60 k-points, 2 steps) to 42 s (10 k-points, 12 steps) on 16 vCPUs, summing to 91 s.", "r²SCAN+rVV10 single point with band energies, 2 runs (74 atoms, 15 k-points): 19 s (bands at 40 k-points) and 21 s (bands at 54 k-points) on 16 vCPUs (AMD EPYC).", "Together these used 46 vCPU-minutes."]}}